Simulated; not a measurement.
{"formula": "Tc(HF2)F4", "space_group": "P-1", "property": "Bader charges", "method": {"name": "r²SCAN+rVV10, with Bader's analysis of the density", "program": "our DFT code", "known_error": "In our tests on over 100 crystals, our DFT code's and VASP's mean charges of an element differed by 0.01 e in the median, and by about 0.3 e at most, in perchlorates, where our DFT code's match a calculation with all the electrons."}, "notes": ["Sites are numbered by element in the order of the structure's list, and are given only where an element's atoms differ by 0.05 e or more.", "A Bader charge is not an oxidation state: in a salt it's usually smaller, and in an alloy it also counts how the atoms share the space.", "Our own script averages the atoms' charges, and gives any maximum of the density on a bond between two like atoms of a non-metal or metalloid to those atoms.", "The remaining notes are on the crystal's structure and ground state.", "Without a U, the gap in r²SCAN+rVV10 of a compound with moments on an open d shell can be several times too narrow.", "r²SCAN+rVV10 can choose the wrong magnetic order, or give one to a crystal that really has none."], "caution": "The crystal's structure or ground state is in some doubt; see the notes after the results.", "values": {"mean_charges_e": {"Tc": 2.71, "H": 0.75, "F": -0.58}, "charges_of_unlike_sites_e": {"F1": -0.53, "F2": -0.54, "F3": -0.66}, "mean_basin_volumes_Å3": {"Tc": 9.3, "H": 0.8, "F": 14.0}}, "structure": {"cell": {"a": 4.945, "b": 4.903, "c": 5.052, "alpha": 91.2, "beta": 112.77, "gamma": 119.92}, "sites": [["Tc", "1a", 0, 0, 0], ["H", "1f", 0.5, 0, 0.5], ["F", "2i", 0.1206, 0.376, 0.2286], ["F", "2i", 0.1967, 0.2345, 0.774], ["F", "2i", 0.4536, 0.0658, 0.2782]], "relaxed_in": "r²SCAN+rVV10", "starting_structure": "a calculated one from the Alexandria database"}, "ground_state": {"method": "r²SCAN+rVV10", "program": "our DFT code", "energy_above_hull_meV_per_atom": 0, "magnetic_order": "ferromagnetic", "kind_of_order_is_decided_in_this_method": false}, "notes_on_the_results": {"notes": ["The remaining notes are on the crystal's structure and ground state.", "The magnetic order is undecided, since the lowest states are too close to rank with confidence.", "The gap depends on the order: in r²SCAN+rVV10 and on the same k-points, another state, with opposed spins and no net moment, has a gap that is 0.14 eV wider."]}, "run_times": {"this_property": ["Our DFT code, r²SCAN+rVV10 single point with Bader charges (8 atoms, 448 k-points, spin-polarised): 23 s on 16 vCPUs (Intel Xeon)."]}}